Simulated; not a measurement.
{"formula": "MgCrO4", "space_group": "C2/m", "property": "elastic stiffness", "method": {"name": "r²SCAN, from the stresses under strains of about 1% with the atoms relaxed, at 0 K", "program": "dft", "known_error": "In our tests of r²SCAN on semiconductors and insulators without moments, the bulk modulus was typically 6% from the measured one (167 crystals), and the shear modulus 4%, mostly too high (57)."}, "notes": ["The constants are the independent ones, in Voigt's notation, with x along a and y in the plane of a and b.", "The first three moduli are a polycrystal's, as Hill's means of Reuss's and Voigt's bounds, and they give the sound speeds and the Debye temperature. The hydrostatic bulk modulus is a single crystal's, in the limit of zero pressure. The minimum conductivity is Cahill's estimate of what vibrations alone would carry in the same solid fully disordered, at high temperature, and isn't the crystal's.", "An elastically stable crystal can still have unstable vibrations.", "The remaining notes are on the crystal's structure and ground state.", "A real form can lie above another if it is made at high pressure or temperature. DFT can also misrank two forms, as r²SCAN puts rutile above anatase, and hcp Co above bcc.", "In a chromate or an alkali metal's vanadate, the gap in r²SCAN can be too wide, as four were by 15 to 23% in our tests."], "structure": {"cell": {"a": 9.92, "b": 9.125, "c": 6.743, "beta": 103.89}, "sites": [["Mg", "4g", 0, 0.1806, 0], ["Mg", "4i", 0.2043, 0, 0.3641], ["Cr", "4h", 0, 0.2551, 0.5], ["Cr", "4i", 0.2754, 0, 0.9108], ["O", "4i", 0.143, 0, 0.0373], ["O", "4i", 0.2135, 0, 0.6667], ["O", "8j", 0.0441, 0.1556, 0.3167], ["O", "8j", 0.133, 0.3533, 0.6038], ["O", "8j", 0.136, 0.3524, 0.0233]], "relaxed_in": "r²SCAN", "starting_structure": "a calculated one from the Materials Project"}, "values": {"bulk_modulus_GPa": 95.3, "shear_modulus_GPa": 42.9, "young_modulus_GPa": 112, "poisson_ratio": 0.3, "elastically_stable": true, "elastic_constants_GPa": {"C11": 163, "C12": 78.6, "C13": 52.5, "C22": 148, "C23": 47.5, "C33": 196, "C44": 21.8, "C55": 35.8, "C66": 69.8, "C15": -4.6, "C25": -0.4, "C35": -15.3, "C46": -3.1}, "density_g_per_cm3": 3.15, "hydrostatic_bulk_modulus_GPa": 94.5, "bulk_modulus_bounds_GPa": [94.5, 96.0], "shear_modulus_bounds_GPa": [38.4, 47.4], "universal_anisotropy_index": 1.2, "bulk_over_shear_modulus": 2.22, "young_moduli_along_x_y_z_GPa": [117, 107, 169], "linear_compressibilities_along_x_y_z_per_TPa": [3.17, 3.96, 3.44], "longitudinal_sound_speed_km_per_s": 6.96, "transverse_sound_speed_km_per_s": 3.69, "mean_sound_speed_km_per_s": 4.13, "debye_temperature_K": 532, "minimum_lattice_thermal_conductivity_W_per_m_K": 1.5}, "ground_state": {"method": "r²SCAN", "program": "dft", "energy_above_hull_meV_per_atom": 14, "magnetic_order": "none"}, "notes_on_the_results": {"notes": ["The remaining notes are on the crystal's structure and ground state.", "The crystal lies 14 meV per atom above another structure of this formula, one from the Materials Project in space group Cmcm."]}, "run_times": {"this_property": ["r²SCAN relaxation in a fixed cell for the elastic constants, 3 runs (24 atoms, 75 k-points): from 7 s (2 steps) to 11 s (5 steps) on 16 vCPUs (AMD EPYC), summing to 28 s.", "r²SCAN relaxation in a fixed cell for the elastic constants, 3 runs (24 atoms, 75 k-points): from 49 s (6 steps) to 1.8 min (5 steps) on 4 vCPUs, summing to 3.6 min.", "r²SCAN relaxation in a fixed cell for the elastic constants, 3 runs (24 atoms, 75 k-points): from 3 s (5 steps) to 4 s (7 steps) on one H100 GPU, summing to 11 s.", "Together these used 22 vCPU-minutes and 11 s of an H100."]}}